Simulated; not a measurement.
{"formula": "CoRh9Ir2", "space_group": "P4/mmm", "property": "plasma frequency and Fermi velocity", "method": {"name": "r²SCAN", "program": "The DFT code and BoltzTraP2 26.3.1", "known_error": "In our tests on 28 metals, its plasma frequencies missed the measured ones by 13% in the median and were mostly too high, most of all in the magnets Fe and FeSn, at 1.7 and 2.6 times the measured."}, "notes": ["BoltzTraP2 interpolated the bands from 2825 irreducible k-points. The sums over the Fermi surface are at 300 K, without spin–orbit coupling. The plasma frequency is Drude's, unscreened. All electrons are taken to have one mean free path λ, which isn't calculated. Correlations that make electrons heavier are left out.", "These are the figures of the magnetic order that is given, and can change much with that order.", "The remaining notes are on the crystal's structure and ground state.", "r²SCAN puts the magnetic metals Cr, Fe and Co too low in energy beside many of their compounds, so one that has been made can seem unstable, most of all where that element is among its competing phases.", "r²SCAN can give a metal moments that are too large, or that the real one lacks, and can choose the wrong order."], "values": {"plasma_frequency_eV": 5.53, "rms_fermi_velocity_1e5_m_per_s": 4.05, "resistivity_times_mean_free_path_1e-16_ohm_m2": 7.17, "lowest_plasma_frequency_eV": 3.68, "highest_plasma_frequency_eV": 6.25, "resistivity_times_mean_free_path_along_best_axis_1e-16_ohm_m2": 5.8, "resistivity_times_mean_free_path_along_worst_axis_1e-16_ohm_m2": 13.6}, "structure": {"cell": {"a": 3.801, "c": 11.325}, "sites": [["Co", "1a", 0, 0, 0], ["Rh", "1c", 0.5, 0.5, 0], ["Rh", "2e", 0, 0.5, 0.5], ["Rh", "2h", 0.5, 0.5, 0.3337], ["Rh", "4i", 0, 0.5, 0.1631], ["Ir", "2g", 0, 0, 0.3297]], "relaxed_in": "r²SCAN", "starting_structure": "a calculated one from the Alexandria database"}, "ground_state": {"method": "r²SCAN", "program": "dft", "energy_above_hull_meV_per_atom": 22, "magnetic_order": "antiferromagnetic"}, "notes_on_the_results": {"notes": ["The plasma frequency is 6.25 eV in the ab plane and 3.68 along c, with a root mean square of 5.53. On their own k-mesh, these sums have 0.97 states per eV and atom at the Fermi level.", "The resistivity times λ is 5.80 × 10⁻¹⁶ Ω m² in the ab plane and 13.6 along c, with a harmonic mean of 7.17."]}, "run_times": {"this_property": ["r²SCAN single point with band energies, 36 runs (24 atoms, 400 k-points, spin-polarised): from 52 s (bands at 42 k-points) to 4.0 min (bands at 160 k-points) on 16 vCPUs, summing to 65 min.", "BoltzTraP2, band interpolation and Boltzmann transport, 6 runs (24 atoms, 64 bands): from 7 s (42 irreducible k-points) to 2.1 min (2,825 irreducible k-points) on 4 vCPUs (AMD EPYC), summing to 3.4 min.", "Together these used 18 vCPU-hours."]}}